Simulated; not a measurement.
{"formula": "La2MgMoO6", "space_group": "P-1", "property": "altermagnetism and spin splitting", "method": {"name": "r²SCAN+U (U = 2.7 eV on Mo)", "program": "dft", "known_error": "Its classing of a given order agreed with a second analysis for all 137 antiferromagnets in our tests, so it is as sure as the calculated order and structure."}, "notes": ["The remaining notes are on the crystal's structure and ground state.", "The gap in r²SCAN+U may be too narrow, but a U on Mo or W can also open a gap in a crystal that is really a metal.", "r²SCAN+U can choose the wrong magnetic order, or give one to a crystal that really has none.", "With a U, an order of the d orbitals can distort a crystal far more than it really does."], "caution": "The crystal's structure or ground state is in some doubt; see the notes after the results.", "structure": {"cell": {"a": 5.598, "b": 5.604, "c": 5.607, "alpha": 119.79, "beta": 118.8, "gamma": 90.17}, "sites": [["La", "2i", 0.2357, 0.7377, 0.4898], ["Mg", "1a", 0, 0, 0], ["Mo", "1e", 0.5, 0.5, 0], ["O", "2i", 0.1912, 0.3008, 0.9862], ["O", "2i", 0.1987, 0.3063, 0.4966], ["O", "2i", 0.3488, 0.8392, 0.0887]], "relaxed_in": "r²SCAN+U (U = 2.7 eV on Mo)", "starting_structure": "a calculated one from the Materials Project"}, "values": {"is_altermagnet": false, "largest_spin_moment_within_a_sphere_μB": 1.07}, "ground_state": {"method": "r²SCAN+U", "program": "dft", "energy_above_hull_meV_per_atom": 0, "magnetic_order": "antiferromagnetic"}, "notes_on_the_results": {"notes": ["In the calculated order, spins are opposed in 1/3 of the Mo–Mo pairs at 5.60 Å and in all at 5.62 Å. The real crystal's pattern can be another.", "It isn't an altermagnet, since a translation takes one spin's atoms to the other's, which makes the two spins' bands the same at every k-point. None of the orders that were searched is one.", "The remaining notes are on the crystal's structure and ground state.", "The crystal's relaxation began in space group R-3 with 10 atoms in the primitive cell, and didn't keep that symmetry.", "Learned potentials relaxed some other structures of this formula and put them higher, and DFT didn't calculate them, so one may still be lower."]}}